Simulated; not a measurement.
{"series": "A free film of polar orthorhombic (Pca2₁) HfO2 with (001) faces, 6 layers of cations thick, at +1.5% biaxial strain", "what_changes": "what cancels the polarisation's bound charge", "about": "These values are gathered from the members' own records, and the series may have further members that aren't given here. A pair of members is compared in the methods that have both. The methods disagree on it if two put it in opposite orders, each by more than any stated margin, and it's otherwise too close to tell if one is within that margin. Signs are counted likewise. A percentage is null where the mean size is within the margin. Agreement between methods doesn't show that they're right.", "quantities": [{"quantity": "the film's gap, in eV", "methods_and_checks": [{"for": ["nothing"], "about": "Single points, in VASP unless another code is named, on r²SCAN+rVV10 structures that the learned potential PET-MAD searched, at 0 K with static nuclei. One-shot HSE06 is HSE06's energy and levels on r²SCAN+rVV10's orbitals, without self-consistency. The crystals' ionisation energies in HSE06, one-shot or self-consistent, against 9 from photoemission on oxides and GaN: 7% off on average (our mark is 10%), and 3 are too large in size; the changes between them are 71% off (mark 50%), and 24 of 27 go the right way. This missed our marks. A search with twice the effort, from another seed, found a lower form, by over 0.02 J/m², in 0 of 40 bare films that keep their phase. The largest gain was 0.00 J/m², or 0% of their mean surface energy. The records give the forms so found, but a film with no such start may have missed as much. One-shot gaps are wider than self-consistent ones by 10% in TiO2, 32% in CeO2, and within 5% of them in our other compounds that had both."}, {"for": ["1 × (OH⁻ added on the polarisation's positive face and H⁺ added on its negative one)"], "about": "Single points, in VASP unless another code is named, on r²SCAN+rVV10 structures that the learned potential PET-MAD searched, at 0 K with static nuclei. One-shot HSE06 is HSE06's energy and levels on r²SCAN+rVV10's orbitals, without self-consistency. The crystals' ionisation energies in HSE06, one-shot or self-consistent, against 9 from photoemission on oxides and GaN: 7% off on average (our mark is 10%), and 3 are too large in size; the changes between them are 71% off (mark 50%), and 24 of 27 go the right way. This missed our marks. A search with twice the effort, from another seed, found a lower form, by over 0.02 J/m², in 3 of 34 films with an ending or moved ions that keep their phase. The largest gain was 0.09 J/m², or 8% of their mean surface energy. The records give the forms so found, but a film with no such start may have missed as much. With hydrogen on the faces, the levels depend on which of several nearly tied arrangements is lowest. In 33 of our first 94 watered films with several forms, those within 0.1 eV of each other differed by over 0.5 eV in the vacuum's step, and by up to 1.9 eV, or 30% of an ionisation energy. One-shot gaps are wider than self-consistent ones by 10% in TiO2, 32% in CeO2, and within 5% of them in our other compounds that had both."}], "members": [{"member": "nothing", "note": "It has left its phase, as it was cut, and its middle fits the monoclinic (P2₁/c) crystal.", "r²SCAN+rVV10": 4.19, "one-shot HSE06": 5.4, "HSE06": 5.26}, {"member": "1 × (OH⁻ added on the polarisation's positive face and H⁺ added on its negative one)", "r²SCAN+rVV10": 4.0, "one-shot HSE06": 5.15, "HSE06": 5.03}], "agreement": {"margin": 0.05, "all methods": {"on_each_member's_sign": {"agree": 2, "disagree": 0}, "on_each_pair's_order": {"agree": 1, "disagree": 0}}, "one-shot HSE06 against r²SCAN+rVV10": {"on_each_member's_sign": {"agree": 2, "disagree": 0}, "on_each_pair's_order": {"agree": 1, "disagree": 0}, "mean_difference": 1.18, "mean_absolute_difference_as_percent_of_the_mean_size": 28.8, "mean_absolute_difference_in_changes_between_members_as_percent_of_their_mean_size": 31.6}, "HSE06 against r²SCAN+rVV10": {"on_each_member's_sign": {"agree": 2, "disagree": 0}, "on_each_pair's_order": {"agree": 1, "disagree": 0}, "mean_difference": 1.05, "mean_absolute_difference_as_percent_of_the_mean_size": 25.6, "mean_absolute_difference_in_changes_between_members_as_percent_of_their_mean_size": 21.1}}}, {"quantity": "the vacuum's level beside the polarisation's negative face, over that beside its positive one, in eV", "methods_and_checks": [{"for": ["nothing"], "about": "Single points, in VASP unless another code is named, on r²SCAN+rVV10 structures that the learned potential PET-MAD searched, at 0 K with static nuclei. One-shot HSE06 is HSE06's energy and levels on r²SCAN+rVV10's orbitals, without self-consistency. It hasn't been checked against measurements. A search with twice the effort, from another seed, found a lower form, by over 0.02 J/m², in 0 of 40 bare films that keep their phase. The largest gain was 0.00 J/m², or 0% of their mean surface energy. The records give the forms so found, but a film with no such start may have missed as much."}, {"for": ["1 × (OH⁻ added on the polarisation's positive face and H⁺ added on its negative one)"], "about": "Single points, in VASP unless another code is named, on r²SCAN+rVV10 structures that the learned potential PET-MAD searched, at 0 K with static nuclei. One-shot HSE06 is HSE06's energy and levels on r²SCAN+rVV10's orbitals, without self-consistency. It hasn't been checked against measurements. A search with twice the effort, from another seed, found a lower form, by over 0.02 J/m², in 3 of 34 films with an ending or moved ions that keep their phase. The largest gain was 0.09 J/m², or 8% of their mean surface energy. The records give the forms so found, but a film with no such start may have missed as much. With hydrogen on the faces, the levels depend on which of several nearly tied arrangements is lowest. In 33 of our first 94 watered films with several forms, those within 0.1 eV of each other differed by over 0.5 eV in the vacuum's step, and by up to 1.9 eV, or 30% of an ionisation energy."}], "members": [{"member": "nothing", "note": "It has left its phase, as it was cut, and its middle fits the monoclinic (P2₁/c) crystal.", "r²SCAN+rVV10": 0.0, "r²SCAN": 0.0, "PBEsol": 0.0, "LDA": 0.0}, {"member": "1 × (OH⁻ added on the polarisation's positive face and H⁺ added on its negative one)", "r²SCAN+rVV10": -0.28, "r²SCAN": -0.29, "PBEsol": -0.3, "LDA": -0.31}], "agreement": {"margin": 0.05, "all methods": {"on_each_member's_sign": {"agree": 1, "disagree": 0, "too_close_to_tell": 1}, "on_each_pair's_order": {"agree": 1, "disagree": 0}}, "r²SCAN against r²SCAN+rVV10": {"on_each_member's_sign": {"agree": 1, "disagree": 0, "too_close_to_tell": 1}, "on_each_pair's_order": {"agree": 1, "disagree": 0}, "mean_difference": -0.005, "mean_absolute_difference_as_percent_of_the_mean_size": 3.6, "mean_absolute_difference_in_changes_between_members_as_percent_of_their_mean_size": 3.6}, "PBEsol against r²SCAN+rVV10": {"on_each_member's_sign": {"agree": 1, "disagree": 0, "too_close_to_tell": 1}, "on_each_pair's_order": {"agree": 1, "disagree": 0}, "mean_difference": -0.01, "mean_absolute_difference_as_percent_of_the_mean_size": 7.1, "mean_absolute_difference_in_changes_between_members_as_percent_of_their_mean_size": 7.1}, "LDA against r²SCAN+rVV10": {"on_each_member's_sign": {"agree": 1, "disagree": 0, "too_close_to_tell": 1}, "on_each_pair's_order": {"agree": 1, "disagree": 0}, "mean_difference": -0.015, "mean_absolute_difference_as_percent_of_the_mean_size": 10.7, "mean_absolute_difference_in_changes_between_members_as_percent_of_their_mean_size": 10.7}}}]}